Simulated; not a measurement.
{"formula": "Y3CoSi3", "space_group": "C2/m", "property": "electric field gradients and quadrupole couplings", "method": {"name": "r²SCAN", "program": "dft", "known_error": "In our tests on 74 crystals, none a known magnet or with a U, 83 quadrupole couplings lay typically 10% from the measured ones, but small ones can be far off, and in four salts with nearly degenerate d orbitals Fe's Mössbauer splittings were mostly 1.6 to 3 times too large."}, "notes": ["The gradients are for atoms at rest. Vzz is the tensor's principal value of largest size. A coupling is the size of eQVzz/h, for the isotope's tabulated quadrupole moment Q (Stone, IAEA, INDC(NDS)-0833, 2021). A site's number counts its element's sites in the structure's order.", "The gradients are those of the magnetic state, whose order, uneven filling of the orbitals or slight distortion can give a site a gradient or an asymmetry that the structure's symmetry forbids. Where it makes a site's atoms differ, the largest is given. An NQR line leaves out the hyperfine field of that order, which would split it.", "The remaining notes are on the crystal's structure and ground state.", "r²SCAN puts the magnetic metals Cr, Fe and Co too low in energy beside many of their compounds, so one that has been made can seem unstable, most of all where that element is among its competing phases.", "r²SCAN can give a metal moments that are too large, or that the real one lacks, and can choose the wrong order."], "caution": "Some of these results are doubtful; see the notes after them.", "values": {"sites": {"Y1": {"Vzz_1e21_V_per_m2": -1.14, "asymmetry": 0.2}, "Y2": {"Vzz_1e21_V_per_m2": 2.28, "asymmetry": 0.7}, "Y3": {"Vzz_1e21_V_per_m2": -2.82, "asymmetry": 0.19}, "Co": {"Vzz_1e21_V_per_m2": -4.99, "asymmetry": 0.83, "Vzz_axis": "at 63° to its shortest bond (to Si)", "isotope": "59Co", "quadrupole_coupling_size_MHz": 50.7, "highest_NQR_line_MHz": 10.1}, "Si1": {"Vzz_1e21_V_per_m2": 3.7, "asymmetry": 0.37}, "Si2": {"Vzz_1e21_V_per_m2": -2.87, "asymmetry": 0.58}, "Si3": {"Vzz_1e21_V_per_m2": 3.2, "asymmetry": 0.37}}}, "structure": {"cell": {"a": 10.465, "b": 4.187, "c": 13.505, "beta": 110.97}, "sites": [["Y", "4i", 0.028, 0, 0.3814], ["Y", "4i", 0.1023, 0, 0.9206], ["Y", "4i", 0.2478, 0, 0.2273], ["Co", "4i", 0.2526, 0, 0.5872], ["Si", "4i", 0.3558, 0, 0.4556], ["Si", "4i", 0.3893, 0, 0.9235], ["Si", "4i", 0.4448, 0, 0.7587]], "relaxed_in": "r²SCAN", "starting_structure": "a calculated one from the Open Quantum Materials Database"}, "ground_state": {"method": "r²SCAN", "program": "dft", "energy_above_hull_meV_per_atom": 11, "magnetic_order": "antiferromagnetic"}, "notes_on_the_results": {"notes": ["By Löwdin's projections, Co's d orbitals hold 7.90 electrons, and dxy + dx²−y² − (dxz + dyz)/2 − dz² is −0.16, with z along the axis of Vzz. These counts move charge from anions to cations, so they compare only between sites with like neighbours, and to about 0.03 electron. A positive imbalance makes Vzz more positive, but uneven p orbitals, which aren't counted, often outweigh it.", "At Y1, Y2, Y3, Si1, Si2 and Si3, a coarser mesh of k-points may change the gradient by up to a quarter, or by 0.04 × 10²¹ V/m² where it is small.", "Where the asymmetry is near 1, Vzz's sign and axis say little."]}, "run_times": {"this_property": ["r²SCAN single point with electric field gradients, 2 runs (28 atoms, spin-polarised): 57 s (108 k-points) and 71 s (180 k-points) on 16 vCPUs (AMD EPYC).", "r²SCAN single point (28 atoms, 168 k-points, spin-polarised): 91 s on 16 vCPUs (AMD EPYC).", "Together these used 58 vCPU-minutes."]}}